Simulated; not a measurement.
{"formula": "RaCo2(PO4)2", "space_group": "R-3", "property": "effective masses", "method": {"name": "r²SCAN+U without spin–orbit coupling or phonons, as the bare bands' conductivity masses, averaged over each edge's carriers at 300 K", "program": "The DFT code and BoltzTraP2 26.3.1"}, "notes": ["A carrier's mass is the harmonic mean over directions.", "The distance to the next band is the least at one k-point, among the states within 0.1 eV of the edge.", "A density-of-states mass is that of one band with both spins which would hold as many carriers.", "The moments are held in their order, which a real crystal may have lost at 300 K. Another order, even of nearly the same energy, can halve or double a heavy mass.", "Values are capped at 50 mₑ. A heavier mass is only rough, and the interpolation's noise can make it far too light.", "These masses can depend strongly on the U, and with the same U two codes differed by a quarter in one of our tests. Real carriers in such a crystal may hop as small polarons, which are left out.", "Coordinates of k are in the reciprocal axes of the conventional cell.", "The remaining notes are on the crystal's structure and ground state.", "Nearly all the compounds of Ra from which the hull is built are copies of like elements' compounds, so a missing competing phase is likelier than usual.", "In our tests on oxides, the gap in r²SCAN with a U missed measured ones by 0.5 eV on average, and was about as often too wide as too narrow.", "r²SCAN+U can choose the wrong magnetic order, or give one to a crystal that really has none."], "caution": "Some of these results are doubtful; see the notes after them.", "structure": {"cell": {"a": 4.878, "c": 23.94}, "sites": [["Ra", "3a", 0, 0, 0], ["Co", "6c", 0, 0, 0.1697], ["P", "6c", 0, 0, 0.4281], ["O", "6c", 0, 0, 0.3647], ["O", "18f", 0.0098, 0.3073, 0.5509]], "relaxed_in": "r²SCAN+U (U = 2.3 eV on Co)", "starting_structure": "a guess, made by putting other elements into another crystal's structure, with its cell estimated from like compounds, by learned potentials and a fit to DFT's volumes"}, "values": {"electron_mass_mₑ": 6.4, "electron_masses_by_direction_mₑ": {"in the ab plane": 4.3, "along c": "over 50"}, "electron_density_of_states_mass_mₑ": 3.9, "effective_density_of_conduction_states_at_300_K_per_cm3": 2e+20, "conduction_bottom_at": "Γ", "distance_to_the_next_conduction_band_of_its_spin_eV": 0.35, "distance_to_the_conduction_bottom_of_the_other_spin_eV": 1.56, "hole_mass_mₑ": 7.4, "hole_masses_by_direction_mₑ": {"in the ab plane": 5.0, "along c": "over 50"}, "hole_density_of_states_mass_mₑ": 9.0, "effective_density_of_valence_states_at_300_K_per_cm3": 6.8e+20, "valence_top_at": "near k = (0.33, 0.33, 0)", "distance_to_the_next_valence_band_of_its_spin_eV": 0.51, "distance_to_the_valence_top_of_the_other_spin_eV": 0.34}, "ground_state": {"method": "r²SCAN+U", "program": "dft", "energy_above_hull_meV_per_atom": 0, "magnetic_order": "ferromagnetic", "kind_of_order_is_decided_in_this_method": false}, "notes_on_the_results": {"notes": ["Electrons, whose edge lies at Γ: 4.34 mₑ in the ab plane and 170 along c, with a harmonic mean of 6.43. Their density-of-states mass, that of one band with both spins which would hold as many carriers as all their valleys do, is 3.94 mₑ. At the edge's own wavevector, the next band of its spin lies 0.53 eV higher. Among the states within 0.1 eV of the edge, that vertical distance falls to about 0.35 eV. The other spin's edge lies about 1.56 eV higher.", "Holes, whose edge lies at a point near k = (0.33, 0.33, 0): 4.96 mₑ in the ab plane and 5900 along c, with a harmonic mean of 7.44. Their density-of-states mass, that of one band with both spins which would hold as many carriers as all their valleys do, is 8.99 mₑ. At the edge's own wavevector, the next band of its spin lies 0.68 eV lower. Among the states within 0.1 eV of the edge, that vertical distance falls to about 0.51 eV. The other spin's edge lies about 0.34 eV lower.", "The remaining notes are on the crystal's structure and ground state.", "The magnetic order is undecided, since the lowest states are too close to rank with confidence."], "on_the_method": {"known_error": "We have no test on magnets or on bands as narrow as its electrons' and holes', whose masses depend strongly on the functional and the U, and whose real carriers often hop as small polarons."}}, "run_times": {"this_property": ["r²SCAN+U single point with band energies, 5 runs (13 atoms, 256 k-points, spin-polarised): from 29 s (bands at 292 k-points) to 62 s (bands at 320 k-points) on 16 vCPUs, summing to 3.4 min.", "BoltzTraP2, band interpolation and Boltzmann transport (13 atoms, 4 bands, 320 irreducible k-points): 4 s on 4 vCPUs (Intel Xeon).", "Together these used 54 vCPU-minutes."]}}